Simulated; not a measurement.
{"subject": "AlSb with Sn on 1.56% of the Al sites (2.7×10²⁰ cm⁻³)", "series": ["Dopants on 1.56% of the Al sites of AlSb (2.7×10²⁰ cm⁻³)", "Sn on Al in AlSb"], "host": {"name": "AlSb", "space_group": "F-43m", "conventional_vectors_ang": {"a": [6.158, 0.0, 0.0], "b": [0.0, 0.0, 6.158], "c": [0.0, -6.158, 0.0]}, "about": "Its lattice was relaxed beforehand in our DFT code, with r²SCAN+rVV10.", "conduction_edge_at": "0.88 of the way from Γ to X", "valence_edge_at": "Γ"}, "cell": {"about": "One neutral dopant in a periodic cell with the undoped lattice, so the dopants form an ordered array, all of them substitutional, with no pairs, clusters or compensating defects. It doesn't show whether so much can be dissolved, or how much of it would be active in a real sample. In particular, one neutral dopant can't form a negative DX centre by taking another's electron.", "formula": "Al63Sb64Sn", "nearest_dopants_apart_ang": 17.4, "vectors_ang": [[0.0, 12.316, 12.316], [12.316, 0.0, 12.316], [12.316, 12.316, 0.0]]}, "structure": {"method": "r²SCAN in VASP 6.6.1 (our patched build), on a k-mesh of 3×3×3, through Γ, with our own optimiser. PBEsol first relaxed 6 starts with no symmetry in a cell of 64 atoms: the dopant on its site, with its neighbours moved out or in, with a bond broken in either of two ways, and shaken. r²SCAN then relaxed the lowest few there, each with the symmetry that it nearly had, and the best once more with no symmetry and a bond stretched. The lowest, and up to three others that might be lower at this concentration, were then relaxed in this cell. A form with less symmetry is taken only if it's lower by about 0.03 eV. In r²SCAN, a dopant whose valence differs from the replaced atom's began with a moment, and unless one is given lost it, or was lower without it. A hybrid's own relaxation, which wasn't run, might trap a carrier that this leaves free.", "site": "Al site, beside 4 Sb", "point_group": "-43m", "keeps_the_site's_symmetry": true, "dopant's_move_ang": 0.0, "bonds_ang": ["Sb 2.854", "Sb 2.854", "Sb 2.854", "Sb 2.854"], "the_replaced_atom's_bonds_ang": ["Sb 2.667", "Sb 2.667", "Sb 2.667", "Sb 2.667"], "atoms_near_the_dopant_ang": ["Sn 0.000 0.000 0.000", "Sb 1.648 -1.648 -1.648", "Sb 1.648 1.648 1.648", "Sb -1.648 -1.648 1.648", "Sb -1.648 1.648 -1.648"]}, "lattice_strain": {"method": "r²SCAN in VASP 6.6.1 (our patched build): the doped cell's stress, less the undoped cell's and corrected for the plane waves' cutoff and the forces left on its atoms, over the host's stiffness. This is the strain that would free the cell, to first order, averaged over the dopant's orientations. It includes the free carriers' own effect. The bands below are at the undoped lattice, and the gap's further change is the undoped host's under this strain, in r²SCAN.", "known_error": "Against measured lattices, for 17 dopants in Si, Ge, diamond, GaAs, GaSb and two oxides, the median error in the strain over the dopants' density was 0.25 Å³, or 9%, with every sign right, which passed our check. In those oxides, Nb's in SrTiO₃ was 1% too large, and Sn's in In₂O₃ 37% too small. It has no layered host.", "mean_linear_strain_percent": 0.121, "linear_strain_over_the_dopants'_density_ang3": 4.53, "gap's_further_change_eV": 0.005}, "bands": {"method": "Each method is a self-consistent run in VASP 6.6.1 (our patched build) on the structure above, with a Gaussian smearing of 0.08 eV and no spin–orbit coupling. Our own script unfolds its orbitals by projecting them on the host's Bloch states. A doped cell's band edge is where most of the weight of the host's edge state has gone, so the dopant's own states may lie in the gap beyond it. Where the dopant splits degenerate states, an edge or valley is the mean of those that fold onto one k-point of the cell. Changes are from the same cell with no dopant, and an edge's own shift is against the mean potential at the cores of the host's atoms beyond the dopant's neighbours. A share on an atom is that of the weight within all the atoms' spheres. Carriers count as free where over half of their orbital (or 35%, if that gives a whole number of them) lies on the host's few states nearest the edge, or nearly all on its nearest dozen, and the edge itself holds some. Two filled orbitals that share one such state evenly count as one. The plane waves reach 330 eV, with the PAW files Al_GW, Sb_GW and Sn_d. Levels are from the doped cell's valence edge, and their ranges are over the k-points that were run. The dopant's own are the states with over a quarter of their weight on it, within the energies that were looked at. For these levels, an edge that isn't well defined is taken as the undoped cell's, aligned by the potential at the cores, or, in a cell with no free carriers or partly filled band, as its lowest empty level, if that is higher.", "known_error": "Which of a dopant's carriers are bound, and its own levels, weren't checked against measurements, and one dopant in a cell can't be a mixture of charge states. Mo on 6.25% of In₂O₃'s In sites has no free electrons here in HSE06, though measured Mo-doped films have 2 to 5×10²⁰ cm⁻³. In our tests on F in ZnO and Al in Si, a cutoff of 620 eV with finer grids moved the meta-GGAs' change of gap, Fermi level and mass by at most 1%. For Al in 54 atoms of Si, a finer k-mesh moved HSE06's by 3%, 1% and under 1%. The array's shape matters. For 147 dopants in two shapes of cell, scaled to one concentration, r²SCAN's change of gap differed by a median of 0.012 eV (28% of it), and for one in ten by over 0.04 eV, or more than its own size.", "r²SCAN, a meta-GGA": {"k_mesh": "3×3×3, through Γ", "spin": "It was started with a moment, and lost it.", "outcome": "It gives no free carriers to the host's bands. The Fermi level lies in a partly filled band of the dopant's own making.", "undoped_gap_eV": 1.469, "conduction_edge": {"note": "It isn't well defined, since the dopant spreads its weight over levels that lie well apart.", "split_between": [{"shift_eV": -0.175, "weight_percent": 22}, {"shift_eV": 0.021, "weight_percent": 77}]}, "valence_edge": {"shift_eV": -0.011, "weight_kept_percent": 100, "on_the_dopant_percent": 0.4}, "next_valleys": [{"band": "conduction", "at": "L", "from_the_edge_when_undoped_eV": 0.229, "change_eV": null}, {"band": "conduction", "at": "Γ", "from_the_edge_when_undoped_eV": 0.626, "change_eV": null}], "impurity_bands_in_the_gap": [{"mean_eV": 1.39, "range_eV": [1.12, 1.47], "filled_percent": 49, "on_the_dopant_percent": 20, "on_its_neighbours_percent": 44, "can_hold_electrons": 2}], "energies_looked_at_eV": [-1.0, 2.8], "notes": ["It may also have a state with a moment, as another method does. Their energies weren't compared."]}, "TASK, a meta-GGA made for band gaps": {"k_mesh": "3×3×3, through Γ", "spin": "It was started with a moment, and the array's moments are all parallel. An edge's level is the two spins' mean.", "outcome": "It gives no free carriers.", "moment_bohr_magnetons": {"cell": 0.86, "in_the_dopant's_sphere": 0.1, "in_its_neighbours'": 0.34}, "undoped_gap_eV": 2.083, "gap_change_eV": 0.011, "conduction_edge": {"shift_eV": 0.005, "weight_kept_percent": 88, "on_the_dopant_percent": 2.8, "split_in_the_minority_spin_between": [{"shift_eV": -0.267, "weight_percent": 11}, {"shift_eV": 0.014, "weight_percent": 87}], "minority_spin_over_majority_eV": 0.019}, "valence_edge": {"shift_eV": -0.007, "weight_kept_percent": 99, "on_the_dopant_percent": 0.5, "minority_spin_over_majority_eV": 0.007}, "gap_between_the_cell's_filled_and_empty_bands_at_the_k_points_run_eV": -0.056, "next_valleys": [{"band": "conduction", "at": "L", "from_the_edge_when_undoped_eV": 0.373, "change_eV": -0.006}, {"band": "conduction", "at": "Γ", "from_the_edge_when_undoped_eV": 0.956, "change_eV": -0.027}], "conduction_band_at_the_level_that_one_electron_for_each_dopant_would_reach": {"slope_over_the_undoped_band's": 0.98, "at_each_pair_of_k_points": [0.99, 0.97], "with_only_the_seven_nearest_put_down_to_the_array": 0.98, "with_the_array's_own_slowing": 0.95, "weight_kept_percent": 90, "on_the_dopant_percent": 2.5, "mostly_in_its_shell": "s", "on_the_replaced_atom_when_undoped_percent": 0.6}, "impurity_bands_in_the_gap": [{"spin": "majority", "mean_eV": 1.64, "range_eV": [1.37, 1.71], "filled_percent": 93, "on_the_dopant_percent": 21, "on_its_neighbours_percent": 54, "can_hold_electrons": 1}, {"spin": "minority", "mean_eV": 1.9, "range_eV": [1.65, 1.98], "filled_percent": 7, "on_the_dopant_percent": 21, "on_its_neighbours_percent": 50, "can_hold_electrons": 1}], "energies_looked_at_eV": [-1.1, 3.5], "notes": ["The cell's own gap is negative, as its filled and empty bands overlap."]}, "LAK, a meta-GGA made for gaps and bonding": {"k_mesh": "3×3×3, through Γ", "spin": "It was started with a moment, and the array's moments are all parallel. An edge's level is the two spins' mean.", "outcome": "It gives no free carriers to the host's bands. The Fermi level lies in a partly filled band of the dopant's own making.", "moment_bohr_magnetons": {"cell": 0.74, "in_the_dopant's_sphere": 0.08, "in_its_neighbours'": 0.26}, "undoped_gap_eV": 1.645, "gap_change_eV": -0.021, "conduction_edge": {"shift_eV": -0.031, "weight_kept_percent": 59, "on_the_dopant_percent": 8.8, "split_in_the_minority_spin_between": [{"shift_eV": -0.073, "weight_percent": 58}, {"shift_eV": 0.065, "weight_percent": 39}], "minority_spin_over_majority_eV": -0.084}, "valence_edge": {"shift_eV": -0.01, "weight_kept_percent": 100, "on_the_dopant_percent": 0.5, "minority_spin_over_majority_eV": 0.004}, "next_valleys": [{"band": "conduction", "at": "L", "from_the_edge_when_undoped_eV": 0.216, "change_eV": 0.011}, {"band": "conduction", "at": "Γ", "from_the_edge_when_undoped_eV": 0.706, "change_eV": 0.016}], "impurity_bands_in_the_gap": [{"spin": "majority", "mean_eV": 1.45, "range_eV": [1.18, 1.52], "filled_percent": 87, "on_the_dopant_percent": 20, "on_its_neighbours_percent": 48, "can_hold_electrons": 1}], "energies_looked_at_eV": [-1.1, 3.0]}, "no_result": {"HSE06": "It wasn't run in this cell."}, "agreement": "The methods agree on the number of free carriers. At the undoped lattice the gap widens in TASK, and narrows in LAK."}, "run_times": ["PBEsol relaxation of a doped cell in VASP, 6 runs (64 atoms): 174 to 440 s each on 8 vCPUs (AMD EPYC, Intel Xeon).", "r²SCAN relaxation of a doped cell in VASP (64 atoms): 447 s on 16 vCPUs (Intel Xeon).", "r²SCAN relaxation of a doped cell in VASP, 3 runs (64 to 128 atoms): 804 to 1,738 s each on 32 vCPUs (AMD EPYC, Intel Xeon).", "r²SCAN bands of the doped cell in VASP, 2 runs (128 atoms): 1,854 to 2,333 s each on 32 vCPUs (Intel Xeon).", "r²SCAN bands of the undoped cell in VASP (128 atoms): 1,173 s on 32 vCPUs (AMD EPYC).", "TASK bands of the doped cell in VASP (128 atoms): 2,209 s on 32 vCPUs (AMD EPYC).", "TASK bands of the undoped cell in VASP (128 atoms): 1,210 s on 32 vCPUs (AMD EPYC).", "LAK bands of the doped cell in VASP (128 atoms): 2,649 s on 32 vCPUs (AMD EPYC).", "LAK bands of the undoped cell in VASP (128 atoms): 1,184 s on 32 vCPUs (AMD EPYC).", "r²SCAN stress of the doped cell in VASP (128 atoms): 3,305 s on 32 vCPUs (AMD EPYC).", "r²SCAN stress of the undoped cell in VASP (128 atoms): 1,683 s on 32 vCPUs (AMD EPYC)."]}